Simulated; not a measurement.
{"formula": "Nb3Rh", "space_group": "Pm-3n", "property": "surface energy and work function", "of": {"face": "(1 1 1)", "terminations": ["3 Nb, with Rh at 0.74 Å beneath it as cut", "Rh, with 3 Nb at 0.74 Å beneath it as cut"]}, "method": {"name": "r²SCAN on a slab", "program": "dft", "known_error": "In our r²SCAN tests, work functions were 0.2 eV too low on average and up to 0.7 (37 faces of 16 crystals), and five elements' mean surface energies within 21% of measurement; compounds' are untested."}, "notes": ["The surface stress is rough: in our test on one face of a metal, it went from 0.8 to 1.9 N/m with the mesh and the thickness.", "The cut breaks 32.7 Nb–Nb (2.57 to 3.15 Å) and 26.1 Nb–Rh (2.88 Å) bonds per nm², for the two new faces together.", "The slab's two sides differ, so its energy and stress are their means, and any pair of numbers is in the order of the terminations.", "The slab is bare and stoichiometric. A learned potential (PET-OMat) chose its cut and starting positions, from which r²SCAN relaxed it, with its middle held. A reconstruction may have been missed, and no other thickness was tried."], "values": {"mean_surface_energy_J_per_m2": 2.66, "work_function_eV": [3.72, 3.8], "mean_tensile_surface_stress_averaged_over_directions_N_per_m": 2.7, "outer_atoms_move_out_from_slab_middle_A": [{"Nb": -0.18}, {"Rh": -0.42}]}, "structure": {"cell": {"a": 5.149}, "sites": [["Nb", "6c", 0.25, 0, 0.5], ["Rh", "2a", 0, 0, 0]], "relaxed_in": "r²SCAN", "starting_structure": "a measured one from the Crystallography Open Database", "slab": {"atoms": 32, "thickness_A": 11.9, "surface_cell": {"a": 7.28, "b": 7.28, "gamma": 60.0}}}, "ground_state": {"method": "r²SCAN", "program": "dft", "energy_above_hull_meV_per_atom": 0, "magnetic_order": "none"}, "notes_on_the_results": {"notes": ["Another cut of this face gives 2.65 J/m²."]}, "run_times": {"this_property": ["The learned potential PET-OMat, first guess at the structure, which DFT may not use (8 atoms): 10 s on 4 vCPUs (AMD EPYC).", "The learned potential PET-OMat, screening and relaxations of candidate slabs, 3 runs (at most 112 atoms): from 40 s (1 face) to 1.7 min (8 faces) on 16 vCPUs, summing to 3.2 min.", "r²SCAN relaxation in a fixed cell, 7 runs (cell with vacuum): from 2.6 min (32 atoms, 25 k-points, 7 steps) to 20 min (64 atoms, 15 k-points, 8 steps) on 16 vCPUs (AMD EPYC), summing to 59 min.", "r²SCAN single point, 11 runs: from 16 s (16 atoms, 832 k-points) to 6.4 min (48 atoms, 66 k-points, cell with vacuum) on 16 vCPUs, summing to 22 min.", "r²SCAN single point, 3 runs (8 atoms): from 16 s (1,573 k-points) to 67 s (1,584 k-points) on 4 vCPUs (AMD EPYC), summing to 2.3 min.", "Together these used 23 vCPU-hours.", "These runs were for 7 cuts of its faces together."]}}